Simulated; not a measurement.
{"what": "The passage of one Cl₂ molecule from the gas through graphene with a ten-atom hole (two fused rings) whose 8 rim atoms each carry one H.", "series": ["Gases through graphene with a ten-atom hole (two fused rings) whose 8 rim atoms each carry one H (the gas changes)", "Cl₂ through openings in graphene (the opening changes)", "Cl₂ through sheets with a ten-atom hole (two fused rings) whose 8 rim atoms each carry one H (the sheet changes)"], "method": "Plane-wave PAW DFT in VASP 6.6.1, with Gaussian smearing of 0.05 eV, and a correction of the energy for the cell's dipole. Structures, and every value that names no other method, are from r²SCAN+rVV10 on a shifted 2×2 k-mesh, at its own lattice constant. Structures, paths and vibrations are on quicker settings (450 eV, coarser grids and softer datasets), and the values under energies are single points at 500 eV. At each minimum and top the next lower total moment was tried too. So was the next higher, if the free guest and the empty sheet have that much, if moments were opposed, or if the gap for turning a spin was under 1.2 eV. Where a low-lying state had two or more unpaired electrons on separate atoms, one start with those opposed was tried as well. The values of HSE06+D3(BJ), rev-vdW-DF2, RPBE+D3(0) are single points at those structures, from r²SCAN+rVV10's lowest spin state and any of another total within 0.4 eV, and not their own minima or saddles. D3 is added by the library dftd3, with no three-body term. Each value under energies includes the change that r²SCAN+rVV10 gave on a shifted 4×4 k-mesh. The periodic cell is neutral, with one guest, and the sheet free-standing, with no substrate or field. Spin is collinear, with no spin–orbit coupling. Energies are static, with no zero-point or thermal terms, except where they say so.", "search": "The learned potential PET-MAD-S 1.6 proposed the structures. It relaxed the gas from 36 random places and turns within the sheet, each at a fixed height and within 3.3 Å of the defect's middle, and from ten above it. From 0 of the lowest of those in which the gas and the sheet stayed whole, it pulled the gas out to both sides, which gave no whole way through. For its well, r²SCAN+rVV10 also relaxed the gas from just over that middle, in two turns. Minima were relaxed in r²SCAN+rVV10 with every atom free and the cell fixed. No way was tried on which the gas comes out in pieces or changes atoms with the sheet, and reactions weren't searched for, so a lower route or minimum may exist.", "lab_check": "This kind missed four of its five marks against measurements, in r²SCAN+rVV10, one of them only for want of two rates. The barriers out of bilayer silica's cage for Ar, Kr and Xe are 1% under, 11% over and 22% over those that we infer from release temperatures on Ru (Zhong et al., Adv. Funct. Mater. 29, 1806583), so their rise from Ar to Xe is 57% too steep. Ten wells on graphene are 19% deeper in all than values scaled from graphite's, and neon's twice as deep. Three wells' heights are within 4%. Of twelve measured limits on rates through perfect sheets, ten are met, and for two we have no rate. We found no measured barrier for a known vacancy, boundary or hole, so those are unchecked.", "known_errors": "The search can miss a lower path or minimum. Eight random cases were searched again, harder and from another seed: seven gave the same within 2 meV, and one a top 16% higher. In cells 1.8 times as large, three cases on graphene and h-BN had tops and wells within 7%. The other functionals are at the main one's lattice constant, so part of their spread is strain. In graphene and h-BN, RPBE gains about 0.8 eV for each Å by which the sheet's bonds lengthen in all, which can be most of a low barrier, and rev-vdW-DF2 a third of that. On the chalcogenides that turns the relaxations' noise into up to 0.01 eV, or all of helium's well. ", "definitions": "Energies count from the free, relaxed gas and the empty sheet, unless they say otherwise. The path runs from above the sheet to below it. A height is that of the gas's centre of mass over the sheet's middle plane, as that lies about the opening. A well is a minimum in which the gas is whole, and none of its atoms lies within 1.2 times their covalent radii's sum of one of the sheet's. A minimum that fails that test counts as bonded, but for a noble gas's. The energy that is simply called the well's is that of the lowest before the path's first hump, or where the faces are alike, of any deeper one after its last, whose mirror image would come first. One within the opening is any between the first and last humps, and can lie outside the sheet. The contacts are the shortest, and the tightest for the atoms' covalent radii, and needn't be whole shells. An element's widening is the mean move, away from the gas and within the sheet's plane, of its atom that is nearest to the gas and any up to 0.3 Å further. A tilt is the angle of the molecule's axis from the upward normal.", "empty_sheet": {"cell": "C86H8", "lattice_constant_A": 2.456, "faces_are_alike": true, "widest_straight_channel_radius_to_the_nuclei_A": 2.15, "buckling_A": 0.02, "cell_moment_muB": 0, "about": "This is the lowest form that was found from starts near the plain cut. One whose atoms have hopped to other sites could be lower.", "largest_move_as_the_opening_relaxed_A": 0.33}, "free_gas": {"bonds_A": ["Cl–Cl 1.980"], "moment_muB": 0}, "outcome": "There is no barrier to give, as the learned potential found no way on which the gas came through whole and left the sheet's atoms in their places. DFT didn't test that. The search met a minimum in which the gas has broken, 1.12 eV under the free gas in r²SCAN+rVV10, which includes any change in the sheet's own form. In it, Cl has no bond to the sheet. The barrier to that wasn't calculated.", "energies": {"well_over_the_free_gas_eV": {"r²SCAN+rVV10": -0.35, "HSE06+D3(BJ)": -0.19, "rev-vdW-DF2": -0.41, "RPBE+D3(0)": -0.45}, "bonded_minimum_over_the_free_gas_eV": {"r²SCAN+rVV10": -1.12, "HSE06+D3(BJ)": -0.93, "rev-vdW-DF2": -1.03, "RPBE+D3(0)": -1.09}}, "agreement": {"well_over_the_free_gas": "The 4 functionals span 0.26 eV (74% of r²SCAN+rVV10's value), and agree on the sign."}, "well": {"height_A": 2.34, "from_the_axis_A": 0.69, "tilt_degrees": 48, "own_bonds_A": ["Cl–Cl 2.080"], "closest_contacts_A": ["Cl to C 2.75", "Cl to H 2.54"], "bader_charge_e": -0.2, "largest_move_of_a_sheet_atom_A": 0.82, "cell_moment_muB": 0}, "bonded_minimum": {"own_bonds_A": ["Cl–Cl broken"], "closest_contacts_A": ["Cl to C 1.85"], "bader_charge_e": -1.06, "largest_move_of_a_sheet_atom_A": 0.59, "cell_moment_muB": 0}, "structures": {"about": "Cartesian positions in Å, from r²SCAN+rVV10, of the guest and then of 30 of the sheet's atoms about its way.", "cell": [[14.736, 8.508, 0.0], [-14.736, 8.508, 0.0], [0.0, 0.0, 14.0]], "empty": ["C 3.09 -1.78 -0.01", "C 4.32 -2.49 0.00", "C 3.11 -0.38 -0.01", "C 4.28 0.34 -0.01", "C -3.09 1.78 0.01", "C -1.88 2.50 0.01", "C -1.85 3.88 0.00", "C -0.60 4.61 0.00", "C 0.62 3.96 0.00", "C 3.12 2.51 0.00", "C 4.29 1.79 0.00", "C 1.84 4.62 0.00", "C 3.09 3.90 0.00", "C -1.84 -4.62 0.00", "C -0.62 -3.96 0.00", "C 0.60 -4.61 0.00", "C 1.85 -3.88 0.00", "C 1.88 -2.50 -0.01", "C -4.29 -1.79 0.00", "C -3.12 -2.51 0.00", "C -4.28 -0.34 0.01", "C -3.11 0.38 0.01", "H -0.62 -2.88 0.00", "H -2.19 -1.97 0.01", "H -2.14 -0.12 0.01", "H -0.97 1.91 0.01", "H 0.62 2.88 0.00", "H 2.19 1.97 0.00", "H 2.14 0.12 -0.01", "H 0.97 -1.91 -0.01"], "well": ["Cl 0.42 0.12 3.00", "Cl -0.64 1.24 1.60", "C 3.10 -1.79 0.37", "C 4.33 -2.50 0.27", "C 3.11 -0.39 0.38", "C 4.29 0.34 0.27", "C -3.10 1.78 -0.43", "C -1.89 2.50 -0.50", "C -1.85 3.89 -0.31", "C -0.60 4.62 -0.24", "C 0.62 3.95 -0.21", "C 3.11 2.51 0.12", "C 4.29 1.79 0.18", "C 1.83 4.62 -0.09", "C 3.08 3.90 0.01", "C -1.84 -4.62 0.07", "C -0.62 -3.95 0.18", "C 0.60 -4.61 0.22", "C 1.85 -3.88 0.29", "C 1.89 -2.50 0.40", "C -4.30 -1.79 -0.22", "C -3.12 -2.51 -0.14", "C -4.29 -0.34 -0.32", "C -3.13 0.38 -0.51", "H -0.62 -2.87 0.22", "H -2.19 -1.96 -0.15", "H -2.18 -0.12 -0.66", "H -1.00 1.97 -0.81", "H 0.62 2.88 -0.26", "H 2.18 1.97 0.18", "H 2.16 0.11 0.47", "H 0.98 -1.92 0.50"], "bonded_minimum": ["Cl -0.23 -0.03 -0.98", "Cl -2.59 -0.02 2.35", "C 3.11 -1.80 -0.22", "C 4.33 -2.50 -0.13", "C 3.11 -0.40 -0.27", "C 4.29 0.33 -0.21", "C -3.08 1.82 0.43", "C -1.89 2.51 0.38", "C -1.86 3.90 0.22", "C -0.61 4.61 0.09", "C 0.60 3.94 0.00", "C 3.10 2.50 -0.22", "C 4.29 1.78 -0.20", "C 1.82 4.61 -0.08", "C 3.07 3.88 -0.14", "C -1.82 -4.60 -0.05", "C -0.61 -3.93 -0.12", "C 0.61 -4.61 -0.13", "C 1.86 -3.89 -0.16", "C 1.90 -2.50 -0.23", "C -4.31 -1.78 0.18", "C -3.11 -2.50 0.13", "C -4.32 -0.37 0.32", "C -3.05 0.35 0.60", "H -0.60 -2.85 -0.19", "H -2.18 -1.94 0.18", "H -2.19 -0.03 0.02", "H -0.99 1.92 0.45", "H 0.58 2.86 -0.03", "H 2.17 1.95 -0.28", "H 2.14 0.07 -0.36", "H 1.00 -1.90 -0.32"]}, "run_times": ["r²SCAN+rVV10 relaxations of the perfect sheet's unit in VASP, at eight lattice constants (2 atoms): 292 s on 8 vCPUs (AMD EPYC).", "starting structures, relaxed by the learned potential PET-MAD-S 1.6, 2 runs (94 atoms): 113 to 251 s each on 4 vCPUs (AMD EPYC).", "r²SCAN+rVV10 relaxation in VASP, with any trials of other spin states, 9 runs (94 to 96 atoms): 1,647 to 10,324 s each on 16 vCPUs (AMD EPYC, Intel Xeon).", "r²SCAN+rVV10 relaxation in VASP, with any trials of other spin states (2 atoms): 203 s on 8 vCPUs (Intel Xeon).", "a search for resting places and paths, by the learned potential PET-MAD-S 1.6 (96 atoms): 206 s on 8 vCPUs (Intel Xeon).", "single points in VASP, with any trials of other spin states, by r²SCAN+rVV10, rev-vdW-DF2, RPBE+D3(0), 3 runs (94 to 96 atoms): 8,572 to 15,290 s each on 16 vCPUs (AMD EPYC).", "single points in VASP, with any trials of other spin states, by r²SCAN+rVV10, HSE06+D3(BJ), 3 runs (94 to 96 atoms): 3,631 to 7,630 s each on 32 vCPUs (AMD EPYC, Intel Xeon).", "the guest's vibrations by finite differences, in r²SCAN+rVV10, in VASP (2 atoms): 453 s on 8 vCPUs (AMD EPYC).", "single points in VASP, with any trials of other spin states, by r²SCAN+rVV10, rev-vdW-DF2, RPBE+D3(0) (2 atoms): 197 s on 8 vCPUs (AMD EPYC).", "single points in VASP, with any trials of other spin states, by r²SCAN+rVV10, HSE06+D3(BJ) (2 atoms): 114 s on 8 vCPUs (AMD EPYC).", "single points in VASP, with any trials of other spin states, by r²SCAN+rVV10 (2 atoms): 56 s on 8 vCPUs (AMD EPYC)."]}